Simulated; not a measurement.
{"formula": "C4H10Hg2O6P2", "space_group": "P2_1/c", "property": "relaxed structure and formation energy", "method": {"name": "r²SCAN+rVV10", "program": "dft", "known_error": "On molecular and organic crystals with hydrogen in our tests, none with a Hubbard U, it put 14 formation energies 0.1 eV per atom below their measured enthalpies, and made volumes 5% too small, on average. Its competing phases and elements may have used any of our builds. Put on one zero, their energies agreed within 0.13 meV per atom in nine of ten, but about one magnetic run in fifty ended in another state."}, "notes": ["The values with spin–orbit coupling rest on a further run, with no atom moved. All the others leave it out.", "The hull is built from a list of measured and predicted phases of these elements, in the same method. Most of those were relaxed by a learned potential and then loosely by DFT, which in a few left the potential's cell as it was.", "The formation energy leaves out zero-point energy, which matters with so much hydrogen.", "An organic compound can lie far above the hull and still keep, since its bonds change only over high barriers.", "The groups are judged by their atoms' distances, and leave out bonds to metals.", "A label such as H1 counts that element's sites, in the structure's order.", "Our list of phases has no other structure of this formula, so none was compared.", "The gap in r²SCAN+rVV10 is typically 20 to 30% too narrow, by our tests."], "structure": {"cell": {"a": 9.354, "b": 7.751, "c": 6.833, "beta": 96.17}, "sites": [["Hg", "4e", 0.0552, 0.1429, 0.0522], ["H", "4e", 0.2108, 0.6501, 0.8139], ["H", "4e", 0.3566, 0.5902, 0.5199], ["H", "4e", 0.3764, 0.1304, 0.9755], ["H", "4e", 0.4664, 0.6532, 0.1996], ["H", "4e", 0.473, 0.0695, 0.6568], ["C", "4e", 0.4148, 0.5304, 0.2292], ["C", "4e", 0.4231, 0.0036, 0.9504], ["P", "4e", 0.2324, 0.5352, 0.115], ["O", "4e", 0.1565, 0.6936, 0.1822], ["O", "4e", 0.1653, 0.1349, 0.6691], ["O", "4e", 0.2404, 0.5394, 0.8857]], "relaxed_in": "r²SCAN+rVV10", "before_relaxation": {"source": "a measured one from the Crystallography Open Database", "space_group": "P2_1/c", "cell": {"a": 9.456, "b": 7.784, "c": 6.95, "beta": 97.78}, "sites": [["Hg", "4e", 0.0519, 0.1434, 0.0494], ["H", "4e", 0.237, 0.629, 0.868], ["H", "4e", 0.359, 0.563, 0.526], ["H", "4e", 0.386, 0.101, 0.96], ["H", "4e", 0.44, 0.643, 0.175], ["H", "4e", 0.458, 0.046, 0.696], ["C", "4e", 0.4086, 0.5267, 0.2328], ["C", "4e", 0.4228, 0.0046, 0.9518], ["P", "4e", 0.2282, 0.5324, 0.1171], ["O", "4e", 0.1544, 0.6884, 0.1856], ["O", "4e", 0.1616, 0.1359, 0.664], ["O", "4e", 0.2361, 0.5386, 0.8927]]}}, "values": {"formation_energy_eV_per_atom": -0.844, "energy_above_hull_meV_per_atom": 65, "cohesive_energy_eV_per_atom": 4.17, "band_gap_eV": 3.7, "gap_is_direct": false, "least_direct_gap_eV": 3.86, "density_g_per_cm3": 4.16, "volume_Å3_per_atom": 10.26, "magnetic_order": "none", "formation_energy_with_spin_orbit_eV_per_atom": -0.842, "band_gap_with_spin_orbit_eV": 3.7, "least_direct_gap_with_spin_orbit_eV": 3.86, "covalent_groups_of_non_metals_per_formula_unit": {"C4H10O6P2": 1}, "dimensions_of_bonding": 1, "is_polar": false, "nearest_neighbours_Å": {"H–O": 1.01, "H–C": 1.09, "P–O": 1.51, "Hg–O": 2.12}, "neighbours": {"Hg": "4 O (1 at 2.12 and 3 at 2.72 to 2.91 Å) and 1 Hg at 2.51 Å [HgO₄, all to one side, with angles of 78 to 156°; 1 more O at 3.06 Å]", "H1": "1 O at 1.01 Å, facing 1 O at 1.56 Å (O–H···O 173°)", "H2, H3, H4 and H5": "1 C at 1.09 to 1.10 Å", "C1": "2 H at 1.09 and 1.10 Å (106° apart), 1 C at 1.53 Å and 1 P at 1.80 Å (C–C–P 112°)", "C2": "2 H at 1.10 Å (106° apart) and 2 C at 1.52 and 1.53 Å (C–C–C 112°)", "P": "3 O (1 at 1.51, 1 at 1.52 and 1 at 1.58 Å) and 1 C at 1.80 Å", "O1": "1 P at 1.51 Å and 2 Hg at 2.72 and 2.85 Å", "O2": "1 P at 1.52 Å and 1 Hg at 2.12 Å (P–O–Hg 144°)", "O3": "1 H at 1.01 Å and 1 P at 1.58 Å"}, "lowest_mixture_of_other_formulas": [{"formula": "CH5PO3", "space_group": "P2_1/c", "share_of_atoms": 0.833, "formation_energy_eV_per_atom": -1.091, "structure_is_from": "the Materials Project"}, {"formula": "C", "share_of_atoms": 0.083}, {"formula": "Hg", "share_of_atoms": 0.083}], "energy_above_that_mixture_meV_per_atom": 65}, "measured": ["The calculation began from the structure of COD 1561337 (Padalwar and Vidyasagar, Journal of Solid State Chemistry, 2016, doi:10.1016/j.jssc.2016.08.012).", "Measured: volume 10.56 Å³/atom (293 K, diffraction)."], "notes_on_the_results": {"notes": ["DFT reaches this structure both by itself and after a learned potential has taken the relaxation's first steps. No distortion of lower symmetry was looked for, except any that an order of spins or orbitals brings, so the crystal may be unstable against one.", "Through its 4 O, Hg shares edges with 2 Hg, and corners with 4 P. Through its 1 C and 3 O, P shares corners with 4 Hg.", "The strongest bonds, judged by their lengths, form chains, and the shortest contact between those is H–O at 1.56 Å. Between atoms other than H it is O–O at 2.57 Å.", "The formation energy is relative to solid Hg, H₂ molecules, graphite, black P (measured enthalpies usually start from red P or else from white P, which lies higher) and O₂ molecules.", "The relaxed crystal is itself among the listed phases, and the Materials Project or the COD lists a sample in its space group.", "No moments survive from a start with parallel spins.", "The band gap is indirect, from the zone-boundary point k = (0, 0.5, 0.5) to Γ. The least direct gap lies at a point near k = (0, 0.14, 0). Here k is in the reciprocal axes of the conventional cell."]}, "run_times": {"relaxation_and_ground_state": ["The learned potential PET-MAD, first guess at the structure, which DFT may not use (48 atoms): 19 s on 4 vCPUs (Intel Xeon).", "r²SCAN+rVV10 single point, 2 runs (48 atoms, 24 k-points, spin-polarised): 17 s each on 16 vCPUs (AMD EPYC).", "r²SCAN+rVV10 single point (48 atoms, 12 k-points): 15 s on 4 vCPUs (AMD EPYC).", "r²SCAN+rVV10 relaxation, 4 runs (48 atoms): from 12 s (12 k-points, 6 steps) to 42 s (24 k-points, 13 steps) on 16 vCPUs (AMD EPYC), summing to 92 s.", "r²SCAN+rVV10 single point with band energies, 2 runs (48 atoms, 24 k-points): 18 s (bands at 32 k-points) and 24 s (bands at 70 k-points) on 16 vCPUs (AMD EPYC).", "r²SCAN+rVV10+SOC single point with band energies (48 atoms, 12 k-points, bands at 14 k-points): 38 s on 16 vCPUs (AMD EPYC).", "Together these used 57 vCPU-minutes."]}}